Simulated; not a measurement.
{"formula": "LiCeTiO4", "space_group": "P4/nmm", "property": "relaxed structure and formation energy", "method": {"name": "r²SCAN+U (U = 1 eV on Ce and 1.4 eV on Ti)", "program": "dft", "known_error": "On oxides and halides of Ce and uranium in our tests, it missed measured formation enthalpies by 0.04 eV per atom on average."}, "notes": ["A learned potential took the relaxation's first steps, and DFT finished it. No distortion of lower symmetry was looked for, except any that an order of spins or orbitals brings, so the crystal may be unstable against one.", "The hull is built from a list of measured and predicted phases of these elements, in the same method. Most of those were relaxed by a learned potential and then loosely by DFT, which in a few left the potential's cell as it was.", "The energies of the metals with a U, and of O₂, F₂ and Cl₂, each have a shift that is fitted to measured formation enthalpies.", "A label such as O1 counts that element's sites, in the structure's order.", "The formation energy is relative to bcc Li, Ce's fitted energy, Ti's fitted energy and O₂'s fitted energy.", "Our list of phases has no other structure of this formula, so none was compared.", "In our tests on UO₂, CeO₂ and CeF₃, the gap in r²SCAN+U was about 1 to 3 eV too narrow (against the measured gaps in Chen and Kaltsoyannis, J. Phys. Chem. C 126, 11426, 2022; Lukens et al., Chemical Science, 2023; and Itoh et al., Journal of Luminescence, 2009).", "r²SCAN+U can choose the wrong magnetic order, or give one to a crystal that really has none."], "caution": "Some of these results are doubtful; see the notes after them.", "structure": {"origin_choice": 2, "cell": {"a": 3.729, "c": 12.239}, "sites": [["Li", "2a", 0.75, 0.25, 0], ["Ce", "2c", 0.25, 0.25, 0.3832], ["Ti", "2c", 0.25, 0.25, 0.7943], ["O", "2c", 0.25, 0.25, 0.5753], ["O", "2c", 0.25, 0.25, 0.9399], ["O", "4f", 0.75, 0.25, 0.2463]], "relaxed_in": "r²SCAN+U (U = 1 eV on Ce and 1.4 eV on Ti)", "before_relaxation": {"source": "a calculated one, made by putting other elements into a structure from the Materials Project or the Crystallography Open Database and relaxing it with the learned potential PET-OMat", "space_group": "P4/nmm", "origin_choice": 2, "cell": {"a": 3.754, "c": 12.262}, "sites": [["Li", "2a", 0.75, 0.25, 0], ["Ce", "2c", 0.25, 0.25, 0.3852], ["Ti", "2c", 0.25, 0.25, 0.7895], ["O", "2c", 0.25, 0.25, 0.5702], ["O", "2c", 0.25, 0.25, 0.9365], ["O", "4f", 0.75, 0.25, 0.2533]]}}, "values": {"formation_energy_eV_per_atom": -3.329, "energy_above_hull_meV_per_atom": 30, "band_gap_eV": 0.14, "gap_is_direct": true, "least_direct_gap_eV": 0.14, "density_g_per_cm3": 5.05, "volume_Å3_per_atom": 12.15, "magnetic_order": "ferromagnetic", "kind_of_order_is_decided_in_this_method": false, "net_moment_μB_per_formula_unit": 1.0, "dimensions_of_bonding": 3, "is_polar": false, "nearest_neighbours_Å": {"Ti–O": 1.78, "Li–O": 2.0, "Ce–O": 2.35}, "neighbours": {"Li": "4 O at 2.00 Å [LiO₄, with angles of 98 and 137°]", "Ce": "9 O (1 at 2.35, 4 at 2.51 and 4 at 2.68 Å)", "Ti": "6 O (1 at 1.78, 4 at 1.93 and 1 at 2.68 Å) [TiO₅ square pyramid]", "O1": "5 Ce (1 at 2.35 and 4 at 2.68 Å) and 1 Ti at 2.68 Å", "O2": "1 Ti at 1.78 Å and 4 Li at 2.00 Å", "O3": "2 Ti at 1.93 Å (150° apart) and 2 Ce at 2.51 Å"}, "shortest_distances_of_other_pairs_Å": {"Li–Li": 2.64, "Li–Ti": 3.13, "Ce–Ti": 3.42, "Ce–Ce": 3.73, "Ti–Ti": 3.73}, "lowest_mixture_of_other_formulas": [{"formula": "Ce2TiO5", "space_group": "Pnma", "share_of_atoms": 0.571, "formation_energy_eV_per_atom": -3.721, "structure_is_from": "the Materials Project"}, {"formula": "Li2TiO3", "space_group": "C2/c", "share_of_atoms": 0.429, "formation_energy_eV_per_atom": -2.877, "structure_is_from": "the Materials Project"}], "energy_above_that_mixture_meV_per_atom": 30}, "notes_on_the_results": {"notes": ["The lowest orders that were compared lie within 1 meV per magnetic atom of each other, so in this method the crystal would order only below about 10 K, if at all, unless other pairs of spins couple more strongly.", "Through its 4 O, Li shares edges with 4 Li, and corners with 4 Li (Li–O–Li 137°) and 4 Ti. Through its 9 O, Ce shares faces with 4 Ce and 4 Ti, edges with 4 Ce, and corners with 4 Ce and 1 Ti. Through its 6 O, Ti shares faces with 4 Ce, and corners with 4 Li, 1 Ce and 4 Ti (Ti–O–Ti 150°).", "The magnetic order is undecided, since the lowest states are too close to rank with confidence.", "An order of the f orbitals strains the crystal by up to 0.3%, which is averaged out in the structure that is given.", "Occupations of the f and d shells' natural orbitals, out of 1 for each spin, with U = 1 eV on Ce and 1.4 eV on Ti: Ce, majority 0.99, 0.02 × 4, 0.01 × 2 and minority 0.02 × 4, 0.01 × 3; Ti, 0.28 × 2, 0.20 × 2, 0.15 in both spins.", "The electrons with a U may settle in several states, and this is the lowest that a search found in this cell. The orbitals with a U have less symmetry than the starting structure, and the atoms were free to follow. The moment on Ce is the spin alone, without the orbital moment, which opposes the spin and is usually larger.", "The band gap is direct, at Z. Both edges of the gap belong to the majority spin."]}, "run_times": {"relaxation_and_ground_state": ["r²SCAN+U single point, 10 runs (14 atoms): from 34 s (50 k-points, spin-polarised) to 2.6 min (128 k-points, spin-polarised, light settings) on 4 vCPUs (Intel Xeon), summing to 12 min.", "r²SCAN+U single point, 8 runs (spin-polarised): from 42 s (14 atoms, 256 k-points) to 1.9 min (28 atoms, 64 k-points, light settings) on 16 vCPUs (Intel Xeon), summing to 8.0 min.", "r²SCAN+U search for the lowest filling of the orbitals, 3 runs (14 atoms, 16 k-points, spin-polarised, light settings): 23 s to 2.7 min each on 4 vCPUs (Intel Xeon), summing to 3.5 min.", "r²SCAN+U relaxation, 5 runs (14 atoms, spin-polarised): from 43 s (128 k-points, 3 steps) to 2.6 min (256 k-points, 10 steps) on 16 vCPUs (Intel Xeon), summing to 7.4 min.", "r²SCAN+U single point with band energies, 2 runs (14 atoms, 300 k-points, spin-polarised): 31 s (bands at 15 k-points) and 79 s (bands at 140 k-points) on 16 vCPUs (Intel Xeon).", "Together these used 5.6 vCPU-hours."]}}